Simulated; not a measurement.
{"material": "amorphous SiO₂/largely crystalline HfO₂ with an oxide layer of 50% Sr and 50% Y", "family": "dipole layers between amorphous silica and largely crystalline hafnia", "design": {"dopant": "Sr", "codopant": "Y", "share": 50}, "added_cations_1e14_per_cm2": {"Sr": 3.63, "Y": 3.63}, "method": "Learned potentials made this structure. NEP89 quenched the two films, and PET-MAD relaxed them, and then, with every mass set to 25 u, melted the middle of the stack at 5000 K, held it at 3200 K for 4.5 ps, cooled it to 1400 K in 9 ps and then to 100 K, and relaxed it. r²SCAN at 500 eV (PAW, Γ point, dipole correction) then relaxed it for up to 12 steps, towards 0.12 eV/Å. Atoms tagged 0 stayed where the potentials put them, and those tagged 2 moved as one body. The undoped stacks' and crystalline oxides' values were calculated beforehand in the DFT code, with the same PAW files. A threshold shift is the vacuum step of a blank, which is the same stack with a layer of HfO₂, less this stack's.", "check_against_measurements": "This method missed its check: for six elements, differences between mean shifts were 0.32 V off, where 0.25 was allowed and predicting no change gives 0.44. That supports a large change's direction, and not its size. The other quantities are unchecked. Measured with Sr alone, in other stacks: the most negative of five caps of unknown dose (Kirsch et al., Applied Physics Letters, 2008), whose shifts were 0.25 to 0.6 V in size (Sivasubramani et al., VLSI Symposium 2007). Measured with Y alone, in other stacks: −0.14 V for 0.1 nm of its oxide, and −0.22 V for 0.7 nm (Zheng et al., IEEE Transactions on Electron Devices, 2022).", "limits": "There is no silicon channel, gate metal or fixed charge, and the layer was put at the interface by hand. The potentials have no explicit long-range electrostatics. PET-MAD's energies favour large dipoles more than r²SCAN's do, so it probably exaggerates differences between layers. The slab's free faces can set its gap. The melt's height is fixed by an assumed volume for each oxide, which the added thickness mostly repeats.", "note": "This is one small glass. Its step scatters from glass to glass by 0.6 to 1.2 V, depending on the layer, so only the mean of many is a prediction. A state's shares are as the DFT code divides it among the atoms, and another division would give other shares.", "zero_of_the_shifts": "The blank only adds HfO₂ to HfO₂, which should shift nothing, yet its vacuum step lies 0.26 ± 0.05 V from that of the stack with no layer, for an unknown cause. So the zero of these shifts is unsure by about that much, and those from the blank were mostly more negative than the measured ones.", "threshold_shift_of_all_cells_V": {"mean": -0.611, "standard_error": 0.078, "cells": 128, "mean_from_the_stack_with_no_layer": -0.346}, "r2SCAN": {"vacuum_step_hafnia_less_silica_eV": -1.538, "slab_gap_eV": 3.616, "highest_filled_state_shares": {"O": 0.95, "Si": 0.02, "Hf": 0.01, "Y": 0.01, "Sr": 0.0}, "lowest_empty_state_shares": {"O": 0.4, "Si": 0.0, "Hf": 0.6, "Y": 0.0, "Sr": 0.0}, "threshold_shift_V": -0.085, "largest_force_left_eV_per_angstrom": 0.07, "dopants": {"Sr": {"effective_coordination_number": 5.55, "oxygen_bond_angstrom": 2.577, "share_of_its_oxygens_on_Si": 0.38, "share_of_its_oxygens_on_Hf": 0.67}, "Y": {"effective_coordination_number": 5.13, "oxygen_bond_angstrom": 2.241, "share_of_its_oxygens_on_Si": 0.61, "share_of_its_oxygens_on_Hf": 0.48}}, "Si_O_Si_bridges": 41, "oxygens_on_one_Si": 14, "O_O_bonds": 0}, "structure_from_the_learned_potentials": {"cell_angstrom": [10.5, 10.5, 29.0], "elements": "O Si O Si O O O Si Si Si Si O O O O O O O Si O O O O O O O O Si Si O O O Si Si Si Si O O O O O Si O Si Si O O Si O O O Si Si Si O O Si O O O O O O O O O O Si Si O O Si O O O O Hf O Hf O Hf O O O O O O O Hf O O O O Hf O Hf Hf Hf Hf Hf O O O O O O O O Hf Hf O O O O O O O O Hf Hf O O Hf O Hf O O Hf O Hf O Hf O O Hf O Hf O Hf Hf O Hf O O Y Sr O O O O Y Y O O O Y O O Sr Sr O Sr", "tags": "111000110111011110001100110111010010110011110001111000000001000001000001122112111111121221121221221122221211112111222112122222222112112122121122111111111111111111", "positions_angstrom": [[3.003, 8.305, 12.874], [2.238, 2.407, 11.795], [6.822, 2.286, 9.953], [8.991, 2.382, 6.296], [5.299, 9.043, 7.196], [9.316, 6.219, 5.21], [0.677, 2.183, 11.32], [6.854, 2.379, 11.59], [4.609, 7.704, 7.778], [1.657, 5.163, 10.986], [8.194, 4.991, 11.007], [7.825, 3.317, 16.464], [9.418, 9.768, 7.558], [7.076, 0.918, 12.226], [7.098, 5.51, 9.881], [2.463, 6.594, 10.712], [4.262, 5.154, 9.59], [3.86, 3.095, 8.084], [1.38, 1.75, 6.655], [6.755, 5.609, 5.203], [2.475, 4.076, 11.94], [4.548, 7.718, 9.416], [10.026, 8.776, 5.209], [5.055, 3.831, 5.944], [8.387, 6.114, 12.17], [9.178, 1.041, 9.714], [8.08, 2.36, 7.65], [4.113, 6.53, 10.436], [9.822, 6.308, 12.965], [0.45, 5.668, 11.908], [10.437, 7.407, 7.408], [5.487, 2.958, 12.206], [5.292, 5.45, 5.876], [2.692, 6.386, 6.227], [2.632, 0.892, 9.356], [8.342, 5.941, 8.836], [4.756, 6.49, 11.916], [9.416, 5.218, 9.857], [0.071, 2.704, 6.569], [8.96, 0.892, 5.592], [1.777, 4.37, 9.564], [9.044, 2.236, 16.221], [9.808, 5.647, 14.387], [10.482, 0.801, 10.723], [9.948, 10.167, 6.06], [8.339, 5.241, 7.395], [8.464, 3.611, 5.377], [7.727, 1.434, 8.942], [10.148, 10.304, 11.905], [1.44, 0.03, 10.126], [2.851, 1.898, 13.178], [4.161, 2.634, 6.562], [5.199, 0.071, 7.71], [8.218, 5.172, 5.776], [0.951, 0.298, 6.057], [2.693, 2.35, 5.89], [10.4, 7.28, 5.777], [2.547, 5.174, 7.32], [3.906, 0.121, 8.689], [10.326, 8.457, 9.814], [8.208, 7.57, 8.677], [5.4, 6.366, 7.243], [3.919, 6.022, 5.193], [6.625, 0.3, 8.418], [1.715, 1.569, 8.219], [3.155, 1.883, 10.527], [4.995, 1.237, 6.584], [9.597, 8.398, 8.408], [3.162, 4.442, 8.648], [3.12, 7.67, 7.121], [1.366, 6.71, 5.376], [4.402, 7.563, 13.243], [5.14, 2.731, 15.135], [1.834, 9.79, 23.802], [1.835, 6.292, 23.807], [9.884, 4.673, 18.42], [4.767, 4.549, 19.552], [1.832, 2.789, 23.803], [5.19, 9.968, 17.474], [0.505, 6.319, 20.178], [3.516, 1.44, 19.576], [6.743, 4.444, 18.789], [9.581, 1.488, 17.665], [5.399, 6.377, 20.185], [6.747, 9.096, 16.72], [4.239, 4.542, 21.793], [8.286, 6.553, 19.865], [9.488, 4.547, 21.792], [2.984, 8.04, 23.378], [5.176, 10.278, 19.662], [0.186, 9.716, 20.225], [9.492, 8.039, 21.794], [0.57, 9.963, 16.404], [2.981, 1.04, 23.376], [6.76, 1.042, 21.99], [1.347, 4.576, 19.353], [0.398, 9.79, 22.273], [5.649, 6.291, 22.278], [3.661, 7.671, 19.722], [9.817, 7.876, 19.613], [9.485, 1.046, 21.79], [1.514, 4.542, 21.988], [9.525, 9.794, 23.741], [9.523, 2.794, 23.743], [4.232, 1.652, 17.738], [9.527, 6.291, 23.749], [5.613, 8.621, 13.35], [9.453, 7.833, 17.694], [1.991, 8.824, 16.893], [8.486, 4.523, 19.776], [6.764, 4.543, 21.987], [3.034, 3.351, 19.69], [8.345, 2.445, 19.909], [2.647, 4.197, 15.022], [4.235, 1.041, 21.793], [7.086, 6.291, 23.806], [4.276, 9.792, 23.751], [10.366, 3.051, 15.775], [7.017, 1.046, 19.617], [8.23, 1.042, 23.375], [4.658, 8.052, 18.081], [4.276, 6.289, 23.746], [8.235, 8.041, 23.377], [1.519, 8.041, 21.987], [2.981, 4.539, 23.377], [7.082, 2.793, 23.804], [6.766, 8.04, 21.989], [5.645, 2.793, 22.277], [7.085, 9.79, 23.804], [10.233, 1.097, 19.518], [0.406, 2.924, 20.21], [5.647, 9.79, 22.278], [6.633, 1.135, 17.677], [2.08, 8.485, 18.849], [0.396, 2.792, 22.274], [8.56, 0.958, 15.382], [8.233, 4.542, 23.376], [1.51, 1.041, 21.986], [5.892, 2.942, 16.891], [0.398, 6.292, 22.277], [5.477, 2.613, 20.172], [3.233, 5.544, 16.2], [4.241, 8.047, 21.796], [4.272, 2.791, 23.745], [10.476, 5.152, 16.301], [4.971, 0.572, 13.524], [3.044, 5.847, 19.436], [8.386, 10.15, 19.274], [8.024, 3.569, 11.735], [4.294, 6.356, 14.46], [8.843, 9.912, 16.891], [4.234, 4.057, 13.5], [1.808, 6.951, 16.209], [1.817, 4.532, 17.433], [4.702, 4.662, 17.399], [1.106, 8.581, 11.601], [10.082, 7.89, 12.985], [3.586, 9.901, 16.259], [6.853, 6.91, 17.933], [8.003, 9.199, 12.431], [1.73, 0.998, 18.902], [2.001, 1.894, 16.15]]}, "structure_after_r2SCAN": {"cell_angstrom": [10.5, 10.5, 29.0], "elements": "O Si O Si O O O Si Si Si Si O O O O O O O Si O O O O O O O O Si Si O O O Si Si Si Si O O O O O Si O Si Si O O Si O O O Si Si Si O O Si O O O O O O O O O O Si Si O O Si O O O O Hf O Hf O Hf O O O O O O O Hf O O O O Hf O Hf Hf Hf Hf Hf O O O O O O O O Hf Hf O O O O O O O O Hf Hf O O Hf O Hf O O Hf O Hf O Hf O O Hf O Hf O Hf Hf O Hf O O Y Sr O O O O Y Y O O O Y O O Sr Sr O Sr", "tags": "111000110111011110001100110111010010110011110001111000000001000001000001122112111111121221121221221122221211112111222112122222222112112122121122111111111111111111", "positions_angstrom": [[3.177, 8.493, 12.739], [2.258, 2.42, 11.809], [6.859, 2.343, 9.899], [8.991, 2.382, 6.296], [5.299, 9.043, 7.196], [9.316, 6.219, 5.21], [0.703, 2.263, 11.253], [6.82, 2.433, 11.527], [4.609, 7.704, 7.778], [1.636, 5.12, 11.026], [8.167, 5.023, 10.98], [8.188, 3.673, 16.086], [9.418, 9.768, 7.558], [7.085, 1.0, 12.175], [7.078, 5.512, 9.844], [2.431, 6.577, 10.783], [4.25, 5.182, 9.578], [3.86, 3.095, 8.084], [1.38, 1.75, 6.655], [6.755, 5.609, 5.203], [2.553, 4.074, 11.926], [4.493, 7.747, 9.413], [10.026, 8.776, 5.209], [5.055, 3.831, 5.944], [8.36, 6.21, 12.068], [9.181, 1.041, 9.713], [8.08, 2.36, 7.65], [4.061, 6.55, 10.412], [9.784, 6.384, 12.87], [0.403, 5.5, 11.986], [10.437, 7.407, 7.408], [5.382, 2.953, 12.007], [5.292, 5.45, 5.876], [2.692, 6.386, 6.227], [2.648, 0.917, 9.351], [8.342, 5.941, 8.836], [4.794, 6.523, 11.855], [9.409, 5.208, 9.85], [0.071, 2.704, 6.569], [8.96, 0.892, 5.592], [1.783, 4.383, 9.571], [9.408, 2.63, 15.766], [9.546, 5.988, 14.374], [10.506, 0.871, 10.706], [9.948, 10.167, 6.06], [8.339, 5.241, 7.395], [8.464, 3.611, 5.377], [7.736, 1.432, 8.93], [10.232, 10.39, 11.911], [1.444, 0.065, 10.1], [2.725, 1.792, 13.184], [4.161, 2.634, 6.562], [5.199, 0.071, 7.71], [8.218, 5.172, 5.776], [0.951, 0.298, 6.057], [2.693, 2.35, 5.89], [10.4, 7.28, 5.777], [2.547, 5.174, 7.32], [3.906, 0.121, 8.689], [10.344, 8.481, 9.799], [8.208, 7.57, 8.677], [5.4, 6.366, 7.243], [3.919, 6.022, 5.193], [6.625, 0.3, 8.418], [1.715, 1.569, 8.219], [3.177, 1.87, 10.544], [4.995, 1.237, 6.584], [9.597, 8.398, 8.408], [3.162, 4.442, 8.648], [3.12, 7.67, 7.121], [1.366, 6.71, 5.376], [4.575, 7.748, 13.086], [5.504, 3.18, 14.827], [2.156, 10.261, 23.373], [2.157, 6.764, 23.378], [10.212, 5.135, 18.042], [5.118, 4.997, 19.141], [2.154, 3.261, 23.374], [5.586, 10.336, 17.037], [0.835, 6.836, 19.742], [3.872, 1.877, 19.172], [7.092, 4.877, 18.349], [9.981, 1.887, 17.207], [5.743, 6.807, 19.784], [7.119, 9.545, 16.161], [4.561, 5.014, 21.364], [8.568, 6.984, 19.432], [9.81, 5.019, 21.363], [3.306, 8.512, 22.949], [5.566, 10.66, 19.327], [0.561, 10.16, 19.784], [9.814, 8.511, 21.364], [0.964, 10.31, 15.98], [3.303, 1.512, 22.946], [7.081, 1.514, 21.56], [1.697, 5.033, 19.0], [0.72, 10.262, 21.844], [5.971, 6.763, 21.848], [4.126, 8.137, 19.26], [10.028, 8.359, 19.203], [9.807, 1.518, 21.361], [1.836, 5.014, 21.559], [9.847, 10.266, 23.312], [9.845, 3.266, 23.314], [4.602, 1.958, 17.343], [9.848, 6.763, 23.32], [5.798, 8.765, 13.063], [9.711, 8.26, 17.277], [2.406, 9.178, 16.368], [8.805, 4.956, 19.374], [7.085, 5.015, 21.558], [3.391, 3.793, 19.329], [8.689, 2.862, 19.435], [2.946, 4.53, 14.699], [4.557, 1.513, 21.364], [7.408, 6.763, 23.377], [4.598, 10.264, 23.322], [10.703, 3.462, 15.296], [7.385, 1.42, 19.233], [8.552, 1.514, 22.946], [5.214, 8.426, 17.659], [4.598, 6.761, 23.317], [8.557, 8.512, 22.948], [1.84, 8.513, 21.558], [3.303, 5.011, 22.948], [7.404, 3.265, 23.375], [7.088, 8.512, 21.56], [5.967, 3.264, 21.848], [7.406, 10.262, 23.374], [10.608, 1.546, 19.082], [0.726, 3.39, 19.798], [5.968, 10.262, 21.849], [7.02, 1.487, 17.294], [2.69, 9.107, 18.316], [0.718, 3.264, 21.845], [8.954, 1.344, 14.932], [8.555, 5.014, 22.947], [1.832, 1.513, 21.557], [6.275, 3.315, 16.56], [0.72, 6.764, 21.848], [5.834, 3.049, 19.73], [3.501, 5.818, 15.974], [4.563, 8.519, 21.367], [4.594, 3.263, 23.316], [10.797, 5.517, 15.974], [4.898, 0.61, 13.316], [3.407, 6.335, 18.869], [8.751, 10.519, 18.869], [7.944, 3.646, 11.768], [4.589, 6.676, 14.366], [9.202, 10.333, 16.454], [4.557, 4.43, 13.262], [2.064, 7.241, 15.922], [2.117, 4.764, 17.107], [5.024, 4.976, 17.046], [1.2, 8.706, 11.525], [10.196, 7.923, 12.794], [4.035, 10.228, 15.735], [7.329, 7.248, 17.27], [8.104, 9.353, 12.4], [2.072, 1.508, 18.489], [2.254, 2.227, 15.76]]}, "run_times": ["melt and quench of 2 cells with the learned potential PET-MAD, 64 runs (162 atoms): 1,998 to 7,492 s each on 4 vCPUs (AMD EPYC, Intel Xeon).", "r²SCAN relaxation, 128 runs (162 atoms): 122 to 1,138 s each on 16 vCPUs (AMD EPYC, Intel Xeon).", "HSE06 single point, 4 runs (162 atoms): 464 to 1,174 s each on 16 vCPUs (AMD EPYC, Intel Xeon)."]}